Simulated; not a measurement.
{"formula": "SrHf15O31", "space_group": "P1", "property": "refractive index and optical absorption", "method": {"name": "r²SCAN by independent particles, moved to HSE06's gap, without excitons, local fields, phonons or spin–orbit coupling", "program": "dft", "known_error": "In our tests on 54 crystals with direct gaps over 1.2 eV, it missed the refractive index measured below the gap by 3% on average, while Abbe numbers were about a quarter too high, and absorption near the edge was often only half the measured."}, "notes": ["The remaining notes are on the crystal's structure and ground state.", "The gap in r²SCAN is typically 20 to 30% too narrow, by our tests."], "values": {"refractive_index_at_long_wavelengths": 2.05, "electronic_permittivity": 4.19, "refractive_index_at_589_nm": 2.08, "refractive_index_at_589_nm_by_polarisation": {"at 37° from b": 2.05, "at 48° from c": 2.09, "at 42° from c": 2.1}, "birefringence_at_long_wavelengths": 0.055, "birefringence_at_589_nm": 0.059, "abbe_number": 46, "onset_of_direct_absorption_at_1_per_μm_eV": 5.1, "onset_above_band_gap_eV": 0.29, "onset_of_direct_absorption_at_10_per_μm_eV": 6.4, "direct_absorption_at_589_nm_per_μm": 0, "efficiency_of_an_ideal_solar_cell_0.5_μm_thick_by_direct_absorption_percent": 0.0}, "structure": {"cell": {"a": 6.851, "b": 7.955, "c": 10.365, "alpha": 90.05, "beta": 90.13, "gamma": 92.01}, "sites": [["Sr", "1a", 0.001, 0.0013, -0.0016], ["Hf", "1a", 0.0034, 0.0113, 0.5029], ["Hf", "1a", 0.0167, 0.443, 0.4629], ["Hf", "1a", 0.0172, 0.4473, 0.9665], ["Hf", "1a", 0.2492, 0.7626, 0.7147], ["Hf", "1a", 0.2622, 0.197, 0.2518], ["Hf", "1a", 0.2687, 0.1976, 0.7559], ["Hf", "1a", 0.2762, 0.758, 0.2232], ["Hf", "1a", 0.4928, 0.5069, 0.5105], ["Hf", "1a", 0.5, 0.5141, 0.0007], ["Hf", "1a", 0.5124, 0.9444, 0.9618], ["Hf", "1a", 0.5205, 0.9523, 0.4665], ["Hf", "1a", 0.7464, 0.2577, 0.2114], ["Hf", "1a", 0.7491, 0.6757, 0.2657], ["Hf", "1a", 0.7551, 0.2618, 0.7155], ["Hf", "1a", 0.7658, 0.6906, 0.7516], ["O", "1a", 0.0386, 0.6345, 0.3113], ["O", "1a", 0.0437, 0.2635, 0.1207], ["O", "1a", 0.0465, 0.6241, 0.8206], ["O", "1a", 0.0511, 0.2423, 0.6054], ["O", "1a", 0.2068, 0.6084, 0.07], ["O", "1a", 0.2145, 0.585, 0.5687], ["O", "1a", 0.2177, 0.9601, 0.3604], ["O", "1a", 0.2497, 0.967, 0.8481], ["O", "1a", 0.2932, 0.3792, 0.3924], ["O", "1a", 0.2964, 0.9766, 0.1198], ["O", "1a", 0.2961, 0.9936, 0.6005], ["O", "1a", 0.2979, 0.3695, 0.9039], ["O", "1a", 0.4514, 0.7003, 0.8575], ["O", "1a", 0.4643, 0.3425, 0.1496], ["O", "1a", 0.4675, 0.335, 0.6486], ["O", "1a", 0.4764, 0.712, 0.363], ["O", "1a", 0.5429, 0.1312, 0.3309], ["O", "1a", 0.5431, 0.7386, 0.6131], ["O", "1a", 0.5504, 0.736, 0.1199], ["O", "1a", 0.5591, 0.1332, 0.8294], ["O", "1a", 0.6946, 0.0745, 0.088], ["O", "1a", 0.7172, 0.463, 0.3674], ["O", "1a", 0.7211, 0.0821, 0.5746], ["O", "1a", 0.7218, 0.4656, 0.8645], ["O", "1a", 0.7632, 0.8519, 0.8936], ["O", "1a", 0.7919, 0.4977, 0.1078], ["O", "1a", 0.795, 0.4867, 0.6045], ["O", "1a", 0.7995, 0.8773, 0.3844], ["O", "1a", 0.9664, 0.8358, 0.6448], ["O", "1a", 0.968, 0.2137, 0.357], ["O", "1a", 0.9809, 0.2311, 0.8448]], "relaxed_in": "r²SCAN", "starting_structure": "a calculated one from the Open Quantum Materials Database"}, "ground_state": {"method": "r²SCAN", "program": "dft", "energy_above_hull_meV_per_atom": 69, "magnetic_order": "none"}, "notes_on_the_results": {"notes": ["Every transition is moved up by 1.06 eV, which makes the least direct gap 4.80 eV, as in HSE06. That is also its band gap. The calculated cell is nearly 4 copies of a smaller one, whose bands it folds together, so the least direct gap here may be an indirect gap of that smaller cell.", "The transition across r²SCAN's least direct gap, at Γ in this cell's folded zone, is weak: its Kane energy 2|p|²/m is 0.02 eV, as a mean over polarisations. The first transition at that point whose mean Kane energy is 1 eV or more lies 2.05 eV higher.", "Some polarisation reaches 1 per μm at 4.86 eV, and at 5.45 eV all of them do, a spread of 0.60 eV. The first polarisation lies at 37° from a and the last at 43° from b, 85° apart. In between, the strongest absorption falls back to 1.1 per μm, at 5.01 eV.", "The onsets share the error of HSE06's gap. In our tests on crystals other than halides to which it gave 4 to 6 eV, HSE06 missed 14 measured band gaps by 0.4 eV on average, nearly always too narrow, and 28 edges of absorption by as much, either way."]}, "run_times": {"this_property": ["HSE06 single point with band energies (47 atoms, 12 k-points, bands at 6 k-points): 1.8 min on 32 vCPUs (AMD EPYC).", "r²SCAN single point with independent-particle optics (47 atoms, 32 k-points, 16-point k-mesh for the optics, 500 bands, k·p interpolation between the k-points): 2.5 min on 16 vCPUs (AMD EPYC).", "r²SCAN single point with independent-particle optics (47 atoms, 32 k-points, 1 k-point for the optics, 156 empty bands): 80 s on 16 vCPUs (AMD EPYC).", "Together these used 2.0 vCPU-hours."]}}